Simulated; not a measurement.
{"formula": "Ba12Ag6N", "space_group": "R-3", "property": "electric field gradients and quadrupole couplings", "method": {"name": "r²SCAN", "program": "dft", "known_error": "In our tests on 74 crystals, none a known magnet or with a U, 83 quadrupole couplings lay typically 10% from the measured ones, but small ones can be far off, and in four salts with nearly degenerate d orbitals Fe's Mössbauer splittings were mostly 1.6 to 3 times too large."}, "notes": ["The gradients are those of the magnetic state, whose order, uneven filling of the orbitals or slight distortion can give a site a gradient or an asymmetry that the structure's symmetry forbids."], "caution": "Some of these results are doubtful; see the notes after them.", "values": {"sites": null}, "structure": {"cell": {"a": 14.398, "c": 13.732}, "sites": [["Ba", "18f", 0.0294, 0.2171, 0.3955], ["Ba", "18f", 0.044, 0.1801, 0.887], ["Ag", "18f", 0.0537, 0.2772, 0.6463], ["N", "3a", 0, 0, 0]], "relaxed_in": "r²SCAN", "starting_structure": "a calculated one from the Alexandria database"}, "ground_state": {"method": "r²SCAN", "program": "dft", "energy_above_hull_meV_per_atom": 55, "magnetic_order": "ferromagnetic", "kind_of_order_is_decided_in_this_method": false}, "notes_on_the_results": {"notes": ["The gradients are for atoms at rest. Vzz is the tensor's principal value of largest size, in 10²¹ V/m², and η its asymmetry. C_Q is the size of eQVzz/h, for ¹⁴N, which has spin 1 and Q = +20.44 mb (Stone, IAEA, INDC(NDS)-0833, 2021). A site's number counts its element's sites in the structure's order. None is given as a value, since a gradient at N didn't settle.", "The gradient at N didn't settle, since its Vzz of about −0.10 changes by 0.06 on a coarser mesh of k-points.", "Vzz at other sites: Ba1 +5.53 (with η = 0.95, so of unsure sign), Ba2 −12.4, Ag +5.17.", "At another element's site that isn't called unsure, a coarser mesh of k-points may change the gradient by up to a quarter, or by 0.04 × 10²¹ V/m² where it is small.", "The remaining notes are on the crystal's structure and ground state.", "The magnetic order is undecided, since no order with opposed spins was tried. DFT often gives a metal weak moments that the real one lacks, so this one's may not be real."]}, "run_times": {"this_property": ["r²SCAN single point with electric field gradients, 2 runs (19 atoms, spin-polarised): 9.0 min (275 k-points) and 20 min (128 k-points) on 16 vCPUs (Intel Xeon)."]}}